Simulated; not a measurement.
{"formula": "Rb2TiTeSe2", "space_group": "C2/m", "property": "electric field gradients and quadrupole couplings", "method": {"name": "r²SCAN+rVV10", "program": "dft", "known_error": "In our tests on 74 crystals, 83 quadrupole couplings of various elements lay typically 10% from the measured ones, and within 25% four times in five, though small ones can be far off."}, "notes": ["The gradients are for atoms at rest. Vzz is the tensor's principal value of largest size. A coupling is the size of eQVzz/h, for the isotope's tabulated quadrupole moment Q (Stone, IAEA, INDC(NDS)-0833, 2021). A site's number counts its element's sites in the structure's order.", "Spin–orbit coupling is left out, which can move the gradients at and beside Te. In our tests it moved some heavy elements' by next to nothing, and Bi's in Bi₂Se₃ by over half.", "The remaining notes are on the crystal's structure and ground state.", "Without spin–orbit coupling, a narrow gap in r²SCAN+rVV10 of a compound of Sb, Te, Hg or Tl can be too wide as well as too narrow."], "caution": "Some of these results are doubtful; see the notes after them.", "structure": {"cell": {"a": 14.178, "b": 7.263, "c": 10.28, "beta": 124.23}, "sites": [["Rb", "4i", 0.0775, 0, 0.3614], ["Rb", "4i", 0.2953, 0, 0.1649], ["Ti", "4i", 0.3831, 0, 0.8234], ["Te", "4i", 0.3866, 0, 0.5776], ["Se", "4g", 0, 0.2477, 0], ["Se", "4i", 0.2003, 0, 0.7699]], "relaxed_in": "r²SCAN+rVV10", "starting_structure": "a calculated one from the Open Quantum Materials Database"}, "values": {"sites": {"Rb1": {"Vzz_1e21_V_per_m2": 2.73, "asymmetry": 0.26, "isotope": "87Rb", "quadrupole_coupling_size_MHz": 8.81, "highest_NQR_line_MHz": 4.46}, "Rb2": {"Vzz_1e21_V_per_m2": -2.36, "asymmetry": 0.67, "isotope": "87Rb", "quadrupole_coupling_size_MHz": 7.6, "highest_NQR_line_MHz": 4.07}, "Ti": {"Vzz_1e21_V_per_m2": 4.13, "asymmetry": 0.36, "Vzz_axis": "along b", "isotope": "49Ti", "quadrupole_coupling_size_MHz": 24.7, "highest_NQR_line_MHz": 5.22}, "Te": {"Vzz_1e21_V_per_m2": 5.57, "asymmetry": 0.92}, "Se1": {"Vzz_1e21_V_per_m2": -4.21, "asymmetry": 0.63}, "Se2": {"Vzz_1e21_V_per_m2": 5.19, "asymmetry": 0.59}}}, "ground_state": {"method": "r²SCAN+rVV10", "program": "dft", "energy_above_hull_meV_per_atom": 45, "magnetic_order": "none"}, "notes_on_the_results": {"notes": ["Where the asymmetry is near 1, Vzz's sign and axis say little.", "The remaining notes are on the crystal's structure and ground state.", "The crystal's relaxation began in space group P-1 with 12 atoms in the primitive cell, and ended within 0.03 Å of the higher symmetry of space group C2/m.", "The crystal lies 45 meV per atom above another structure of this formula, one built by analogy with a form of Rb₂TiTeS₂, in space group Cmcm."]}, "run_times": {"this_property": ["r²SCAN+rVV10 single point with electric field gradients (12 atoms, 100 k-points): 29 s on 16 vCPUs (Intel Xeon)."]}}